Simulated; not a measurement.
{"formula": "MnIn2Br4", "space_group": "Fddd", "property": "band gap", "method": {"name": "HSE06, without phonons or spin–orbit coupling", "program": "dft", "known_error": "We have no test on such magnets, and in our tests on 44 magnetic insulators of 3d metals HSE06 missed the measured gap by 0.7 eV on average."}, "notes": ["Whether the gap is direct is judged in the zone of the magnetic cell, which is twice as large as the crystal's primitive cell and folds its bands.", "Excitations within a partly filled d shell can absorb light far below this gap.", "HSE06 with spin–orbit coupling isn't set up here for magnets.", "Spin–orbit coupling, which is left out, may change this gap.", "The remaining notes are on the crystal's structure and ground state.", "r²SCAN+U+rVV10 can choose the wrong magnetic order, or give one to a crystal that really has none."], "structure": {"origin_choice": 2, "cell": {"a": 8.78, "b": 12.785, "c": 17.982}, "sites": [["Mn", "8a", 0.125, 0.125, 0.125], ["In", "16f", 0.125, 0.4511, 0.125], ["Br", "32h", 0.0252, 0.2506, 0.4533]], "relaxed_in": "r²SCAN+U+rVV10 (U = 1.7 eV on Mn)", "starting_structure": "a calculated one from the Alexandria database"}, "values": {"band_gap_eV": 3.39, "gap_type": "direct", "least_direct_gap_eV": 3.39, "band_gap_with_spin_orbit_eV": null, "sizes_of_the_largest_moments_within_atomic_spheres_μB": {"Mn": 4.41}}, "ground_state": {"method": "r²SCAN+U+rVV10", "program": "dft", "energy_above_hull_meV_per_atom": 94, "band_gap_eV": 2.87, "magnetic_order": "antiferromagnetic"}, "run_times": {"this_property": ["HSE06 single point with band energies (28 atoms, 6 k-points, bands at 8 k-points, spin-polarised): 66 s on 32 vCPUs (Intel Xeon)."]}}